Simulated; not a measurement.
{"formula": "Ba2WO3F4", "space_group": "Cc", "property": "point defect", "of": {"defect": "La on Ba's site", "site": ["Ba", "4a", 0, 0.1181, 0]}, "method": {"name": "HSE06 supercell at one k-point, with the atoms held where r²SCAN left them after a search in PBEsol, and corrected for its size", "program": "VASP 6.6.1, with our DFT code for the band gap and the permittivities, and pydefect 0.10.1 for the correction"}, "notes": ["Charges from +1 to −1 were calculated, in a supercell of 80 atoms whose images lie 11.5 Å apart. There, at one mean-value k-point, away from Γ, VASP relaxed eleven defect structures with PBEsol, and then, with r²SCAN, the best at each charge that the defect held. A relaxation stops, often at its first step in the second functional, once it is predicted to gain under 4 meV more in the first or 8 meV in the second, and that gain is counted. One that runs out of steps may have up to 50 meV left. The size correction (after Kumagai and Oba) uses a static permittivity of 10.4 to 19.5 by axis. Of two sites it is on the one that is lowest at a charge of +1, by 0.11 eV in PBEsol. Its other charges were started only there, and on another site its levels may differ.", "Only the nearest neighbours are listed, so longer bonds may be left out.", "In such a compound of W, HSE06's gap may be too wide as well as too narrow, and the levels' depths err with it.", "The remaining notes are on the crystal's structure and ground state.", "In a wide-gap oxide of Ti, V, Nb, Ta, Mo or W, the gap in r²SCAN is typically 0 to 15% below the measured edge of absorption, by our tests.", "With spin–orbit coupling a gap in r²SCAN is usually too narrow, so it needn't be nearer the real one than the gap without."], "caution": "Some of these results are doubtful; see the notes after them.", "structure": {"cell": {"a": 11.481, "b": 9.438, "c": 7.186, "beta": 126.06}, "sites": [["Ba", "4a", 0, 0.1181, 0], ["Ba", "4a", 0.2076, 0.3246, 0.6716], ["W", "4a", 0.3827, 0.031, 0.5483], ["O", "4a", 0.0583, 0.4077, 0.1783], ["O", "4a", 0.2833, 0.1835, 0.3929], ["O", "4a", 0.3674, 0.0607, 0.7919], ["F", "4a", 0.0022, 0.1507, 0.3785], ["F", "4a", 0.1886, 0.0834, 0.893], ["F", "4a", 0.32, 0.4628, 0.0567], ["F", "4a", 0.4619, 0.1664, 0.1905]], "relaxed_in": "r²SCAN", "starting_structure": "a calculated one from the Materials Project"}, "values": {"host_band_gap_eV": 5.29, "stable_charges": [1, 0], "further_charges_may_be_stable": true, "transition_levels": [{"charges": "+1/0", "above_valence_band_eV": null, "below_conduction_band_eV": null}]}, "ground_state": {"method": "r²SCAN", "program": "our DFT code", "energy_above_hull_meV_per_atom": 0, "magnetic_order": "none"}, "notes_on_the_results": {"notes": ["VASP then ran HSE06 on two of the defect's structures and on the perfect cell, with the atoms held. Those are the states that were stable in r²SCAN or might become so, with any other spin that lay lowest in PBEsol but that neither of the two could hold, and the hybrid hasn't tested any other charge. The valence-band top is the perfect cell's highest level, moved by r²SCAN's step from its k-point to the true top, and the gap of 5.3 eV is HSE06's by our DFT code. These values leave out spin–orbit coupling, which narrows the ground state's gap by 0.11 eV.", "As the Fermi level rises through the gap, the defect's charge goes from +1 to 0. (+1/0) isn't settled: at a charge of 0, the study in r²SCAN, with self-interaction taken out, traps its electron, and the hybrid binds it less than that study does, and by under 0.6 eV if at all, on a structure from that study. It isn't known whether the defect can turn negative.", "Counting from the valence-band top, the study from r²SCAN's energies, in the same gap, has (+1/0) at 4.28 eV. That study's energy at a charge of 0 isn't plain r²SCAN's, whose self-interaction tends to spread a carrier. The trapped electron's energy is taken from its orbital, as calculated in the same structure without that carrier.", "At a charge of +1, it has 7 F at 2.40 to 2.91 Å and 3 O at 2.69 to 2.84 Å, where Ba had 7 F at 2.69 to 3.01 Å and 3 O at 2.83 to 2.92 Å.", "With self-interaction taken out, the study in r²SCAN traps an electron 1.02 eV from the conduction-band bottom, at a charge of 0. Methods can differ by half an eV or more on such a carrier, even on one structure.", "Where La has a partly filled d or f shell, its levels are less sure, since its structures and spins come from semilocal functionals, and a hybrid too can misplace such a shell. At a charge of −1 the extra electrons spread widely from each of the search's usual starting structures that settled in PBEsol, whose conduction band lies too low. So four distorted starting structures were relaxed again at a k-point where that band lies 0.21 eV higher. None gave a settled structure with those electrons localised in the gap. A DX centre isn't ruled out.", "These further numbers aren't settled. A state at a charge of 0 isn't counted, since a carrier is bound less than in r²SCAN with its self-interaction taken out. If it is counted, then by HSE06's own states, at +1 and 0, (+1/0) lies 0.56 eV below the conduction-band bottom.", "No starting structure put a second electron into the first one's distortion, so a state with two may lie lower than any here, which would deepen its level or add one."], "on_the_method": {"known_error": "Twenty donors' levels were 0.13 eV from measured ones on average, but the eight deeper than 0.1 eV were 0.3 off and the worst 1.2."}}, "run_times": {"this_property": ["Our DFT code, r²SCAN single point (20 atoms, 32 k-points): 19 s on 4 vCPUs (Intel Xeon).", "Our DFT code, HSE06 single point with band energies (20 atoms, 18 k-points, bands at 2 k-points): 53 s on 16 vCPUs (AMD EPYC).", "Our DFT code, r²SCAN single point with band energies (20 atoms, 60 k-points, bands at 4 k-points): 28 s on 4 vCPUs (Intel Xeon).", "Our DFT code, r²SCAN DFPT Γ-point phonons, permittivity and Born charges with their ground state (20 atoms, 32 k-points, further k-points of its own for the field's response): 57 s on 16 vCPUs (AMD EPYC).", "pydefect, finite-size charge corrections, 18 runs: 1 to 3 s each on 4 vCPUs, summing to 33 s.", "Its runs, timed or not, include those on the perfect crystal, and the semilocal search for the defect's structures."]}}